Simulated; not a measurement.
{"formula": "Au2SeBr3", "space_group": "P-1", "property": "electric field gradients and quadrupole couplings", "method": {"name": "r²SCAN+rVV10", "program": "dft", "known_error": "These runs use's own PAW data, which differ from the ground state's."}, "notes": ["The gradients are for atoms at rest. Vzz is the tensor's principal value of largest size. A coupling is the size of eQVzz/h, for the isotope's tabulated quadrupole moment Q (Stone, IAEA, INDC(NDS)-0833, 2021). A site's number counts its element's sites in the structure's order.", "Spin–orbit coupling is left out, which can move the gradients at and beside Au. In our tests it moved some heavy elements' by next to nothing, and Bi's in Bi₂Se₃ by over half."], "caution": "The crystal's structure or ground state is in some doubt; see the notes after the results.", "values": {"sites": {"Au1": {"Vzz_1e21_V_per_m2": -34.1, "asymmetry": 0.18, "Vzz_axis": "along its bonds to Br and Se", "isotope": "197Au", "quadrupole_coupling_size_MHz": 451, "highest_NQR_line_MHz": 227}, "Au2": {"Vzz_1e21_V_per_m2": -8.02, "asymmetry": 0.27, "Vzz_axis": "towards a neighbouring Br", "isotope": "197Au", "quadrupole_coupling_size_MHz": 106, "highest_NQR_line_MHz": 53.7}, "Se": {"Vzz_1e21_V_per_m2": -35.1, "asymmetry": 0.62}, "Br1": {"Vzz_1e21_V_per_m2": -46.9, "asymmetry": 0.31, "isotope": "79Br", "quadrupole_coupling_size_MHz": 350, "highest_NQR_line_MHz": 178}, "Br2": {"Vzz_1e21_V_per_m2": 59.4, "asymmetry": 0.08, "isotope": "79Br", "quadrupole_coupling_size_MHz": 443, "highest_NQR_line_MHz": 222}, "Br3": {"Vzz_1e21_V_per_m2": 28.7, "asymmetry": 0.18, "isotope": "79Br", "quadrupole_coupling_size_MHz": 214, "highest_NQR_line_MHz": 108}}}, "structure": {"cell": {"a": 6.236, "b": 6.872, "c": 8.994, "alpha": 88.01, "beta": 96.29, "gamma": 117.65}, "sites": [["Au", "2i", 0.1013, 0.1598, 0.1252], ["Au", "2i", 0.1197, 0.4923, 0.6969], ["Se", "2i", 0.1483, 0.6639, 0.9425], ["Br", "2i", 0.1176, 0.3376, 0.4407], ["Br", "2i", 0.3685, 0.3272, 0.8074], ["Br", "2i", 0.3622, 0.0041, 0.2413]], "relaxed_in": "r²SCAN+rVV10", "starting_structure": "a calculated one from the Alexandria database"}, "ground_state": {"method": "r²SCAN+rVV10", "program": "dft", "energy_above_hull_meV_per_atom": 30, "magnetic_order": "none"}, "notes_on_the_results": {"notes": ["By Löwdin's projections in the DFT code, Au1's d orbitals hold 9.67 electrons, and dxy + dx²−y² − (dxz + dyz)/2 − dz² is +0.22, with z along the axis of Vzz; Au2's d orbitals hold 9.45 electrons, and dxy + dx²−y² − (dxz + dyz)/2 − dz² is +0.22, with z along the axis of Vzz. These counts move charge from anions to cations, so they compare only between sites with like neighbours, and to about 0.03 electron. A positive imbalance makes Vzz more positive, but uneven p orbitals, which aren't counted, often outweigh it.", "The gradient at Au1 and Au2 is less sure than the known error says. Those of linear gold(I) were 11 to 38% too small, and those of square-planar gold(III) up to 1.9 mm/s off, most of all where the measured one is near zero.", "The remaining notes are on the crystal's structure and ground state.", "In r²SCAN+rVV10, a gap as narrow as this crystal's is often half the real one, or less."]}, "run_times": {"this_property": ["r²SCAN+rVV10 single point with electric field gradients (12 atoms, 120 k-points): 44 s on 4 vCPUs (Intel Xeon).", "r²SCAN+rVV10 single point (12 atoms, 120 k-points): 18 s on 16 vCPUs (AMD EPYC).", "Together these used 7.7 vCPU-minutes."]}}